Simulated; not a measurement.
{"formula": "HfZr4C5", "space_group": "I4/mmm", "property": "surface energy and work function", "of": {"face": "(1 0 1)", "terminations": ["C, with Hf at 0.33 Å beneath it as cut", "Zr, with C at 0.33 Å, Zr at 0.66 Å, C at 0.99 Å, Zr at 1.31 Å, C at 1.64 Å and Zr at 1.98 Å beneath it as cut"]}, "method": {"name": "r²SCAN on a slab", "program": "dft", "known_error": "In our r²SCAN tests, work functions were 0.2 eV too low on average and up to 0.7 (37 faces of 16 crystals), and five elements' mean surface energies within 21% of measurement; compounds' are untested."}, "notes": ["The surface stress is rough: in our test on one face of a metal, it went from 0.8 to 1.9 N/m with the mesh and the thickness.", "The cut breaks 22.8 Zr–C (2.35 to 2.37 Å) and 5.1 Hf–C (2.35 Å) bonds per nm², for the two new faces together.", "The slab's two sides differ, so its energy and stress are their means, and any pair of numbers is in the order of the terminations.", "The slab is bare and stoichiometric. A learned potential (PET-OMat) chose its cut and starting positions, from which r²SCAN relaxed it, with its middle held. A reconstruction may have been missed, and no other thickness was tried.", "The values leave out spin–orbit coupling."], "values": {"mean_surface_energy_J_per_m2": 3.8, "work_function_eV": [4.27, 3.41], "mean_tensile_surface_stress_averaged_over_directions_N_per_m": 0.0, "outer_atoms_move_out_from_slab_middle_A": [{"C": -0.16}, {"Zr": -0.1}]}, "structure": {"cell": {"a": 3.321, "c": 23.494}, "sites": [["Hf", "2a", 0, 0, 0], ["Zr", "4e", 0, 0, 0.1998], ["Zr", "4e", 0, 0, 0.4006], ["C", "2b", 0, 0, 0.5], ["C", "4e", 0, 0, 0.099], ["C", "4e", 0, 0, 0.3002]], "relaxed_in": "r²SCAN", "starting_structure": "a calculated one from the Alexandria database", "slab": {"atoms": 40, "thickness_A": 13.2, "surface_cell": {"a": 3.32, "b": 11.98, "gamma": 98.0}}}, "ground_state": {"method": "r²SCAN", "program": "dft", "energy_above_hull_meV_per_atom": 3, "magnetic_order": "none"}, "notes_on_the_results": {"notes": ["Another cut of this face gives 3.62 J/m², as the mean of its two sides.", "Another cut of this face gives 3.6 J/m², as the mean of its two sides.", "Another cut of this face gives 3.63 J/m²."]}, "run_times": {"this_property": ["The learned potential PET-OMat, first guess at the structure, which DFT may not use (10 atoms): 7 s on 4 vCPUs (Intel Xeon).", "The learned potential PET-OMat, screening and relaxations of candidate slabs, 3 runs (at most 112 atoms): from 24 s (1 face) to 3.5 min (14 faces) on 16 vCPUs, summing to 4.8 min.", "r²SCAN relaxation in a fixed cell (10 atoms, 121 k-points, cell with vacuum, 4 steps): 7 s on 4 vCPUs (AMD EPYC 9R45).", "r²SCAN single point, 3 runs (10 atoms): from 20 s (289 k-points, cell with vacuum) to 1.8 min (1,680 k-points) on 4 vCPUs (Intel Xeon), summing to 3.0 min.", "r²SCAN relaxation in a fixed cell, 5 runs (cell with vacuum): from 48 s (50 atoms, 32 k-points, 4 steps) to 7.3 min (80 atoms, 24 k-points, 6 steps) on 16 vCPUs (Intel Xeon), summing to 16 min.", "r²SCAN single point, 7 runs: from 48 s (10 atoms, 1,700 k-points) to 6.0 min (80 atoms, 45 k-points, cell with vacuum) on 16 vCPUs (Intel Xeon), summing to 20 min.", "Together these used 11 vCPU-hours.", "These runs were for 6 cuts of its faces together."]}}